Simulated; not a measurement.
{"formula": "YZrGa", "space_group": "P4/nmm", "property": "relaxed structure and formation energy", "method": {"name": "r²SCAN", "program": "dft", "known_error": "On alloys and other crystals with few anions or none in our tests, it missed measured formation enthalpies by 0.05 eV per atom and volumes by 1.5% on average. Its competing phases and elements may have used any of our builds. Put on one zero, their energies agreed within 0.13 meV per atom in nine of ten, but about one magnetic run in fifty ended in another state."}, "notes": ["A learned potential took the relaxation's first steps, and DFT finished it. No distortion of lower symmetry was looked for, except any that an order of spins or orbitals brings, so the crystal may be unstable against one.", "The hull is built from a list of measured and predicted phases of these elements, in the same method. Most of those were relaxed by a learned potential and then loosely by DFT, which in a few left the potential's cell as it was.", "In our tests the cohesive energies of 22 transition metals missed by 0.4 eV per atom on average, and a compound carries its elements' errors in proportion.", "The states at the Fermi level are averaged over about 0.1 eV.", "The formation energy is relative to hcp Y (ferromagnetic in r²SCAN, unlike the real metal; the moments lower that metal by about 40 meV per Y atom), ω-Zr (lower in r²SCAN than its usual form) and α-Ga."], "caution": "Some of these results are doubtful; see the notes after them.", "values": {"formation_energy_eV_per_atom": -0.516, "energy_above_hull_meV_per_atom": 24, "cohesive_energy_eV_per_atom": 4.73, "band_gap_eV": 0.0, "states_at_fermi_level_per_eV_per_atom": 0.75, "unenhanced_sommerfeld_coefficient_mJ_per_K2_per_mol_of_atoms": 1.77, "density_g_per_cm3": 5.81, "volume_Å3_per_atom": 23.79, "magnetic_order": "ferromagnetic", "kind_of_order_is_decided_in_this_method": false, "net_moment_μB_per_formula_unit": 0.13, "dimensions_of_bonding": 3, "is_polar": false, "nearest_neighbours_Å": {"Zr–Ga": 2.95, "Y–Ga": 3.09}, "neighbours": {"Y": "5 Ga (4 at 3.09 and 1 at 3.12 Å), 4 Zr at 3.48 Å and 4 Y at 3.85 Å", "Zr": "4 Ga at 2.95 Å, 4 Zr at 3.00 Å and 4 Y at 3.48 Å [cuboctahedron]", "Ga": "4 Zr at 2.95 Å and 5 Y (4 at 3.09 and 1 at 3.12 Å)"}, "lowest_mixture_of_other_formulas": [{"formula": "Y3Ga2", "space_group": "I4/mcm", "share_of_atoms": 0.556, "formation_energy_eV_per_atom": -0.653, "structure_is_from": "the Materials Project"}, {"formula": "Zr2Ga", "space_group": "I4/mcm", "share_of_atoms": 0.333, "formation_energy_eV_per_atom": -0.53, "structure_is_from": "the Materials Project"}, {"formula": "Zr", "share_of_atoms": 0.111}], "energy_above_that_mixture_meV_per_atom": 24}, "structure": {"origin_choice": 2, "cell": {"a": 4.247, "c": 7.915}, "sites": [["Y", "2c", 0.25, 0.25, 0.3483], ["Zr", "2a", 0.75, 0.25, 0], ["Ga", "2c", 0.25, 0.25, 0.7422]], "relaxed_in": "r²SCAN", "before_relaxation": {"source": "a calculated one from the Alexandria database", "space_group": "P4/nmm", "origin_choice": 2, "cell": {"a": 4.248, "c": 7.948}, "sites": [["Y", "2c", 0.25, 0.25, 0.3488], ["Zr", "2a", 0.75, 0.25, 0], ["Ga", "2c", 0.25, 0.25, 0.7403]]}}, "notes_on_the_results": {"notes": ["Another structure of this formula, one from Alexandria in space group I4/mmm, lies 8 meV per atom below the crystal. That structure has a formation energy of −0.523 eV per atom and 23.7 Å³ per atom, and is listed with 6 atoms in its primitive cell. On its own mesh of k-points, that structure's gap is zero in r²SCAN.", "The magnetic order is undecided, since the lowest states are too close to rank with confidence. DFT often gives a metal weak moments that the real one lacks, so this one's may not be real."]}, "run_times": {"relaxation_and_ground_state": ["The learned potential PET-MAD, first guess at the structure, which DFT may not use (6 atoms): 17 s on 4 vCPUs (AMD EPYC).", "r²SCAN single point, 12 runs: from 6 s (6 atoms, 294 k-points, light settings) to 25 s (12 atoms, 196 k-points, spin-polarised, light settings) on 4 vCPUs (AMD EPYC), summing to 2.5 min.", "r²SCAN single point, 2 runs (12 atoms, spin-polarised, light settings): 11 s (147 k-points) and 20 s (150 k-points) on 16 vCPUs (AMD EPYC).", "r²SCAN relaxation, 3 runs (6 atoms): from 7 s (648 k-points, 4 steps) to 15 s (648 k-points, spin-polarised, 4 steps) on 16 vCPUs (AMD EPYC), summing to 35 s.", "r²SCAN single point with band energies (6 atoms, 648 k-points, bands at 160 k-points, spin-polarised): 19 s on 16 vCPUs (AMD EPYC).", "Together these used 34 vCPU-minutes."]}}